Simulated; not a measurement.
{"formula": "Fe5Ge3", "space_group": "Cmcm", "property": "magnetic moments under pressure", "method": {"name": "r²SCAN, from cells of slightly less and more volume with the shape and atoms relaxed, at 0 K", "program": "dft", "known_error": "In our tests of r²SCAN on three strongly magnetic metals, the net moment's fall with pressure was within 12% of the measured one in two of them, but three times too small in YFe₂, and in 29 crystals whose d ln m/d ln V was 1 or more, another meta-GGA found no magnetic order in half, and typically differed by a factor of two in the rest."}, "notes": ["The remaining notes are on the crystal's structure and ground state.", "r²SCAN puts the magnetic metals Cr, Fe and Co too low in energy beside many of their compounds, so one that has been made can seem unstable, most of all where that element is among its competing phases.", "r²SCAN can give a metal moments that are too large, or that the real one lacks, and can choose the wrong order."], "caution": "Some of these results are doubtful; see the notes after them.", "values": {"log_moment_slope_with_log_volume": 0.94, "hydrostatic_bulk_modulus_GPa": 140}, "structure": {"cell": {"a": 11.969, "b": 7.127, "c": 4.799}, "sites": [["Fe", "4c", 0, 0.2392, 0.25], ["Fe", "8e", 0.3293, 0, 0], ["Fe", "8g", 0.1004, 0.8966, 0.25], ["Ge", "4c", 0, 0.5973, 0.25], ["Ge", "8g", 0.1979, 0.2016, 0.25]], "relaxed_in": "r²SCAN", "starting_structure": "a guess, made by putting other elements into another crystal's structure, and relaxing or resizing it with learned potentials"}, "ground_state": {"method": "r²SCAN", "program": "dft", "energy_above_hull_meV_per_atom": 120, "magnetic_order": "antiferromagnetic", "kind_of_order_is_decided_in_this_method": false}, "notes_on_the_results": {"notes": ["With 2% less and more volume (steps of 0.02 in ln V), and the shape and atoms relaxed, in the same magnetic order, the pressure changes by +2.96 and −2.64 GPa, which is a bulk modulus of 140 GPa. Each 1% of volume changes a by 0.35%, b by 0.34% and c by 0.31%.", "The integral of the spin density's size, which is 1.66 μB per atom, changes by −1.87% when squeezed and by +1.89% when stretched, so d ln m/d ln V is 0.94.", "Its elastic constants didn't settle whether the structure is mechanically stable, and these results are for it with its symmetry kept.", "The remaining notes are on the crystal's structure and ground state.", "The crystal's relaxation began in space group P6_3/mcm with 16 atoms in the primitive cell, and didn't keep that symmetry.", "Another structure of this formula, one built by analogy with a form of Ni₅Ge₃, in space group C2/c, lies 60 meV per atom below the crystal.", "The magnetic order is undecided, since the lowest states are too close to rank with confidence.", "Against the structure on which the magnetic orders were first compared, the lowest one's relaxation strains the crystal by up to 2.0% and shifts atoms by up to 0.22 Å."]}, "run_times": {"this_property": ["r²SCAN relaxation in a fixed cell, 6 runs (32 atoms, 210 k-points, spin-polarised): from 78 s (3 steps) to 5.1 min (6 steps) on 16 vCPUs (Intel Xeon), summing to 20 min."]}}